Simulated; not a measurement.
{"formula": "BaMg2F6", "space_group": "P4/mmm", "property": "electric field gradients and quadrupole couplings", "method": {"name": "r²SCAN", "program": "dft", "known_error": "In our tests on 74 crystals, 83 quadrupole couplings of various elements lay typically 10% from the measured ones, and within 25% four times in five, though small ones can be far off."}, "notes": ["The gradients are for atoms at rest. Vzz is the tensor's principal value of largest size. A coupling is the size of eQVzz/h, for the isotope's tabulated quadrupole moment Q (Stone, IAEA, INDC(NDS)-0833, 2021). A site's number counts its element's sites in the structure's order.", "The remaining notes are on the crystal's structure and ground state.", "The gap of a halide in r²SCAN is typically 25 to 35% too narrow, by our tests."], "values": {"sites": {"Ba": {"Vzz_1e21_V_per_m2": -3.96, "asymmetry": 0.0, "isotope": "137Ba", "quadrupole_coupling_size_MHz": 22.6, "highest_NQR_line_MHz": 11.3}, "Mg": {"Vzz_1e21_V_per_m2": -0.46, "asymmetry": 0.0, "Vzz_axis": "along c (towards a neighbouring F)", "isotope": "25Mg", "quadrupole_coupling_size_MHz": 2.21, "highest_NQR_line_MHz": 0.664}, "F1": {"Vzz_1e21_V_per_m2": 2.09, "asymmetry": 0.0}, "F2": {"Vzz_1e21_V_per_m2": 5.46, "asymmetry": 0.0}, "F3": {"Vzz_1e21_V_per_m2": 4.27, "asymmetry": 0.15}}}, "structure": {"cell": {"a": 3.951, "c": 8.314}, "sites": [["Ba", "1a", 0, 0, 0], ["Mg", "2h", 0.5, 0.5, 0.2761], ["F", "1c", 0.5, 0.5, 0], ["F", "1d", 0.5, 0.5, 0.5], ["F", "4i", 0, 0.5, 0.2277]], "relaxed_in": "r²SCAN", "starting_structure": "a calculated one, made by putting other elements into a structure from the Materials Project or the Crystallography Open Database and relaxing it with the learned potential PET-OMat"}, "ground_state": {"method": "r²SCAN", "program": "dft", "energy_above_hull_meV_per_atom": 44, "magnetic_order": "none"}, "run_times": {"this_property": ["r²SCAN single point with electric field gradients (9 atoms, 294 k-points): 7 s on 4 vCPUs (AMD EPYC)."]}}